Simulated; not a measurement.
{"subject": "A step of wet etching: the Si–N bond of Si(OH)₃–NHSiH₃, attacked in water by H₃O⁺ (hydrolysis), with 3 further water molecules", "context": "The cluster is a free molecule that stands for one site of silicon nitride, with no lattice to hold it. The etchant is met in acid baths. Clusters and etchants are crossed systematically, so this needn't be a workable etch, and one step's rate isn't a film's etch rate.", "cluster_smiles": "O[Si:1](O)(O)[NH:2][SiH3]", "etchant_smiles": "[OH3+:3]", "numbered_atoms": "1 is the centre, 2 leaves it, and 3 or an atom like it attacks. Protons on N, O, S and halogens are free to move, so the names are of the starting forms.", "total_charge": 1, "method": {"search": "A learned potential (OrbMol-v2), with a correction for the solvent that we fitted to DFT, searched at random for the complexes, intermediates and saddles, with protons passing directly or by way of the other molecules. It kept only paths on which the named etchant breaks the named bond, though a water may bind the centre too, and which leave the cluster's other bonds whole. So an attack by another of the molecules, on another bond or on a capping group may be faster. Most of that search ran on a quicker network that we taught to copy the potential, which then refined the lowest. All structures are closed shells, so no path by way of radicals, or of the solid's own electrons and holes, was searched.", "structures_and_vibrations": "B3LYP-D4 in PySCF, in a C-PCM continuum of water with SMD's radii (but at least 2 Å for metals), then converged the lowest candidates, followed each saddle downhill to both its ends by relaxations in short steps, and gave the vibrations, by differences of its forces. Its basis is def2-SVP on H to F, and def2-TZVP on heavier atoms without the main groups' f functions, with diffuse functions on N, chalcogens and halogens. Every structure, vibration and energy here is from DFT or beyond. ", "energies": "Final energies are single points by PySCF, in the def2-TZVPD basis with density fitting, in SMD's continuum of water at 25 °C, with SMD18's radii for Br and I and at least 2 Å for each metal. Elements past Kr have def2's scalar-relativistic core potentials, and there is no other relativity, no spin–orbit coupling and no counterpoise correction. The second continuum is C-PCM, with 1.2 times the van der Waals radii (1.32 Å for H, and at least 2.4 Å for metals) and no surface tensions. The values in a vacuum are on the same structures. There most ions with two or more negative charges don't bind their last electrons, which only the basis holds in. CCSD(T) is a composite estimate of its basis limit in a vacuum, with ωB97M-V's solvation energy added: Hartree–Fock in quadruple zeta, MP2's correlation extrapolated from triple and quadruple zeta (both by PySCF), and Psi4's DLPNO-CCSD(T) less its local MP2 in triple zeta, with its normal cut-offs, but for a tight one on pairs and looser ones on triples. The bases are jun-cc-pV(n+d)Z for H, B to F and Al to Cl, cc-pwCVnZ for the d block, and aug-cc-pwCVnZ less its highest diffuse shell for the heavier p block, with core potentials from Cu on. The d block's outer cores and the heavier p block's d shells are correlated, and other cores are frozen. On 14 small reactions of ours, the local approximation was 0.014 eV (0.6% of their mean size) from canonical CCSD(T) on average, and at most 0.04 eV (3%), and bound every complex a little too weakly.", "charges_and_bond_orders": "Charges, Wiberg's bond orders (both in intrinsic atomic orbitals) and frontier levels are ωB97M-V's in SMD. Atoms are numbered by their lines in that point's own structure, and angles are in degrees.", "free_energies": "A free energy adds to each method's energy the zero-point and thermal terms of a rigid rotor and harmonic oscillator, with Grimme's free-rotor entropy for soft modes, at 1 mol/L. Each state is the lowest arrangement that was found for it, with no symmetry number or entropy of conformers, so values are for one bond. Changes of conformer and of hydrogen bonds, the moves of protons away from an intermediate's centre or within the reactants' and products' complexes, and a metal's uptake of water are all taken to be fast.", "barriers_and_rates": "The barrier is the largest rise in free energy along the path, from the separate reactants, their complex, or any intermediate that is reached before that rise's top. B3LYP-D4, with estimated thermal terms, judges which minima off the path are so reached. But where such a minimum seemed deep enough to raise the barrier, and its way in lay within about 30 kJ/mol of that top, ωB97M-V at 25 °C settles it for all methods. Every method's barrier is along the path that is lowest by ωB97M-V, which needn't be its own lowest. Rates are Eyring's, with no tunnelling or recrossing. The continuum is that of pure water at 25 °C at every temperature, which is a rough stand-in for a hot or concentrated bath, and its own entropy is counted in the energy. Bringing molecules together costs a gas's entropy here, so a barrier from the separate reactants probably grows too fast with temperature, by roughly 15 kJ/mol in 100 K, and these rates give no reliable activation energy."}, "known_errors": "These calculations missed their check against measurements, in every method. On 31 measured rates of molecules in water, ωB97M-V's barriers are 13 kJ/mol (17%) off on average, which is over a hundredfold in rate. It orders 49 of 53 clearly different pairs of molecules' rates rightly, but its differences are about as far off as the measured ones are large. Against 19 etch rates of Si, Ge and their compounds, each taken as one site's barrier, it's 27 kJ/mol (30%) off, and orders only 16 of 21 clear pairs rightly, so it doesn't predict selectivities. Its 22 activation energies are 30 kJ/mol (51%) too low on average. No molecule tested an oxidation, fluoride's attack on Si, or any bond of Si or Ge but Si–O, and nothing tested HfO₂, ZrO₂, a low-k film or any III–V compound but AlN. For Si–N bonds, ωB97M-V's barriers are 38 kJ/mol (40%) too low on average against six etch rates of silicon nitride, and they wrongly make it faster than silica in dilute HF. Water's own path also runs in such a bath, so a barrier above water's doesn't mean that this etchant slows the step. In our own tests, three new searches in place of the one, with an earlier and less thorough way of following them up, moved 102 barriers by 4 kJ/mol (6%) on average, 13 of them by over 10, and by at most 26. Converging and vibrating the structures again in a triple-zeta basis on every atom moved 21 smaller cases' barriers by 1.2 kJ/mol (1.4%) on average, and by at most 4. The forces leave out the grid's response. Adding it, on a finer grid, moved 34 structures' free energies by 0.3 kJ/mol on average (0.4% of a typical barrier), and by at most 3.", "separate_reactants": {"about": "The zero of every level is the cluster alone at 1 mol/L, and the etchant together with its waters at 1 mol/L, each in the continuum.", "cluster": {"centre": "Si2", "centre's_charge": 1.91, "centre's_neighbours": [{"atoms": "Si2–N5", "group": "NH(Si), which leaves", "length_ang": 1.702, "bond_order": 0.78, "charge": -1.22, "hydrogen_bonds_accepted": 0}, {"atoms": "Si2–O1", "group": "OH", "length_ang": 1.643, "bond_order": 0.74, "charge": -0.91, "hydrogen_bonds_accepted": 0, "angle_from_the_leaving_atom": 114}, {"atoms": "Si2–O3", "group": "OH", "length_ang": 1.643, "bond_order": 0.74, "charge": -0.91, "hydrogen_bonds_accepted": 0, "angle_from_the_leaving_atom": 103}, {"atoms": "Si2–O4", "group": "OH", "length_ang": 1.643, "bond_order": 0.74, "charge": -0.91, "hydrogen_bonds_accepted": 0, "angle_from_the_leaving_atom": 115}], "highest_filled_eV": -9.897, "lowest_empty_eV": 0.642}, "etchant_with_its_waters": {"molecules": "H₃O⁺ + 3 H₂O", "highest_filled_eV": -12.24, "imaginary_modes_counted_as_real_per_cm": ["30i"]}}, "mechanism": "associative: the centre takes a new group, and the bond breaks afterwards", "lowest_path_found": [{"point": "the reactants' complex", "molecules": "Si₂H₈NO₃⁺ + 4 H₂O", "free_energy_at_25_C_kJ_per_mol": {"ωB97M-V": 26.3, "PBE0-D3(BJ)": 20.3, "r²SCAN-D4": 21.3, "LC-ωPBE-D3(BJ)": 27.8, "CCSD(T)": 26.4, "ωB97M-V in C-PCM": 19.4}, "energy_without_thermal_terms_by_ωB97M-V_kJ_per_mol": -48.5, "centre": "Si2", "centre's_charge": 1.93, "centre's_neighbours": [{"atoms": "Si2–N5", "group": "NH₂(Si), which leaves", "length_ang": 1.839, "bond_order": 0.53, "charge": -0.98, "hydrogen_bonds_accepted": 0}, {"atoms": "Si2–O1", "group": "OH", "length_ang": 1.609, "bond_order": 0.81, "charge": -0.94, "hydrogen_bonds_accepted": 0, "angle_from_the_leaving_atom": 104}, {"atoms": "Si2–O3", "group": "OH", "length_ang": 1.619, "bond_order": 0.79, "charge": -0.9, "hydrogen_bonds_accepted": 0, "angle_from_the_leaving_atom": 108}, {"atoms": "Si2–O4", "group": "OH", "length_ang": 1.607, "bond_order": 0.83, "charge": -0.92, "hydrogen_bonds_accepted": 0, "angle_from_the_leaving_atom": 107}]}, {"point": "saddle 1", "what": "Between the two ends of its descents, Si2–O9 forms.", "unstable_mode_per_cm": "125i", "that_mode_mostly_changes": ["Si2–O9"], "free_energy_at_25_C_kJ_per_mol": {"ωB97M-V": 36.0, "PBE0-D3(BJ)": 40.8, "r²SCAN-D4": 37.5, "LC-ωPBE-D3(BJ)": 42.6, "CCSD(T)": 37.9, "ωB97M-V in C-PCM": 25.1}, "energy_without_thermal_terms_by_ωB97M-V_kJ_per_mol": -43.0, "centre": "Si2", "centre's_charge": 1.88, "centre's_neighbours": [{"atoms": "Si2–N5", "group": "NH₂(Si), which leaves", "length_ang": 1.875, "bond_order": 0.51, "charge": -0.94, "hydrogen_bonds_accepted": 0}, {"atoms": "Si2–O1", "group": "OH", "length_ang": 1.623, "bond_order": 0.8, "charge": -0.92, "hydrogen_bonds_accepted": 0, "angle_from_the_leaving_atom": 97}, {"atoms": "Si2–O3", "group": "OH", "length_ang": 1.638, "bond_order": 0.75, "charge": -0.91, "hydrogen_bonds_accepted": 0, "angle_from_the_leaving_atom": 94}, {"atoms": "Si2–O4", "group": "OH", "length_ang": 1.625, "bond_order": 0.78, "charge": -0.92, "hydrogen_bonds_accepted": 0, "angle_from_the_leaving_atom": 95}, {"atoms": "Si2–O9", "group": "OH₂", "length_ang": 2.349, "bond_order": 0.21, "charge": -0.74, "hydrogen_bonds_accepted": 0, "angle_from_the_leaving_atom": 175}], "other_imaginary_modes_counted_as_real_per_cm": ["20i"]}, {"point": "intermediate 1", "what": "an adduct", "molecules": "Si₂H₁₀NO₄⁺ + 3 H₂O", "free_energy_at_25_C_kJ_per_mol": {"ωB97M-V": 21.7, "PBE0-D3(BJ)": 26.1, "r²SCAN-D4": 21.2, "LC-ωPBE-D3(BJ)": 25.2, "CCSD(T)": 22.3, "ωB97M-V in C-PCM": 19.1}, "energy_without_thermal_terms_by_ωB97M-V_kJ_per_mol": -60.6, "centre": "Si2", "centre's_charge": 1.86, "centre's_neighbours": [{"atoms": "Si2–N5", "group": "NH₂(Si), which leaves", "length_ang": 1.941, "bond_order": 0.44, "charge": -0.94, "hydrogen_bonds_accepted": 0}, {"atoms": "Si2–O1", "group": "OH", "length_ang": 1.646, "bond_order": 0.74, "charge": -0.92, "hydrogen_bonds_accepted": 0, "angle_from_the_leaving_atom": 88}, {"atoms": "Si2–O3", "group": "OH", "length_ang": 1.656, "bond_order": 0.72, "charge": -0.92, "hydrogen_bonds_accepted": 0, "angle_from_the_leaving_atom": 89}, {"atoms": "Si2–O4", "group": "OH", "length_ang": 1.656, "bond_order": 0.73, "charge": -0.92, "hydrogen_bonds_accepted": 0, "angle_from_the_leaving_atom": 89}, {"atoms": "Si2–O9", "group": "OH₂", "length_ang": 1.899, "bond_order": 0.42, "charge": -0.71, "hydrogen_bonds_accepted": 0, "angle_from_the_leaving_atom": 178}]}, {"point": "saddle 2", "what": "Between the two ends of its descents, H18 moves from O8 to O10.", "unstable_mode_per_cm": "496i", "that_mode_mostly_changes": ["O8–H18", "O10–H18"], "free_energy_at_25_C_kJ_per_mol": {"ωB97M-V": 29.9, "PBE0-D3(BJ)": 26.3, "r²SCAN-D4": 21.1, "LC-ωPBE-D3(BJ)": 26.1, "CCSD(T)": 34.7, "ωB97M-V in C-PCM": 28.4}, "energy_without_thermal_terms_by_ωB97M-V_kJ_per_mol": -44.0, "note": "By ωB97M-V, with the thermal terms, it lies under a neighbouring minimum, and so is no barrier from that side.", "centre": "Si2", "centre's_charge": 1.86, "centre's_neighbours": [{"atoms": "Si2–N5", "group": "NH₂(Si), which leaves", "length_ang": 1.965, "bond_order": 0.43, "charge": -0.93, "hydrogen_bonds_accepted": 0}, {"atoms": "Si2–O1", "group": "OH", "length_ang": 1.673, "bond_order": 0.67, "charge": -0.88, "hydrogen_bonds_accepted": 1, "angle_from_the_leaving_atom": 86}, {"atoms": "Si2–O3", "group": "OH", "length_ang": 1.659, "bond_order": 0.73, "charge": -0.91, "hydrogen_bonds_accepted": 0, "angle_from_the_leaving_atom": 87}, {"atoms": "Si2–O4", "group": "OH", "length_ang": 1.663, "bond_order": 0.73, "charge": -0.91, "hydrogen_bonds_accepted": 0, "angle_from_the_leaving_atom": 87}, {"atoms": "Si2–O8", "group": "OH", "length_ang": 1.809, "bond_order": 0.51, "charge": -0.79, "hydrogen_bonds_accepted": 1, "angle_from_the_leaving_atom": 177}], "other_changing_bonds": [{"atoms": "O8–H18", "length_ang": 1.239, "bond_order": 0.39}, {"atoms": "O10–H18", "length_ang": 1.177, "bond_order": 0.45}]}, {"point": "intermediate 2", "what": "an adduct", "molecules": "Si₂H₉NO₄ + H₃O⁺ + 2 H₂O", "free_energy_at_25_C_kJ_per_mol": {"ωB97M-V": 37.2, "PBE0-D3(BJ)": 36.4, "r²SCAN-D4": 30.2, "LC-ωPBE-D3(BJ)": 38.8, "CCSD(T)": 39.7, "ωB97M-V in C-PCM": 37.1}, "energy_without_thermal_terms_by_ωB97M-V_kJ_per_mol": -46.3, "centre": "Si2", "centre's_charge": 1.86, "centre's_neighbours": [{"atoms": "Si2–N5", "group": "NH₂(Si), which leaves", "length_ang": 2.02, "bond_order": 0.4, "charge": -0.94, "hydrogen_bonds_accepted": 0}, {"atoms": "Si2–O1", "group": "OH", "length_ang": 1.67, "bond_order": 0.7, "charge": -0.91, "hydrogen_bonds_accepted": 0, "angle_from_the_leaving_atom": 84}, {"atoms": "Si2–O3", "group": "OH", "length_ang": 1.682, "bond_order": 0.68, "charge": -0.88, "hydrogen_bonds_accepted": 1, "angle_from_the_leaving_atom": 90}, {"atoms": "Si2–O4", "group": "OH", "length_ang": 1.763, "bond_order": 0.56, "charge": -0.84, "hydrogen_bonds_accepted": 1, "angle_from_the_leaving_atom": 177}, {"atoms": "Si2–O7", "group": "OH", "length_ang": 1.656, "bond_order": 0.73, "charge": -0.92, "hydrogen_bonds_accepted": 0, "angle_from_the_leaving_atom": 85}]}, {"point": "saddle 3", "what": "Between the two ends of its descents, Si2–N5 breaks.", "unstable_mode_per_cm": "185i", "that_mode_mostly_changes": ["Si2–N5"], "free_energy_at_25_C_kJ_per_mol": {"ωB97M-V": 42.5, "PBE0-D3(BJ)": 43.1, "r²SCAN-D4": 36.9, "LC-ωPBE-D3(BJ)": 47.5, "CCSD(T)": 48.2, "ωB97M-V in C-PCM": 43.0}, "energy_without_thermal_terms_by_ωB97M-V_kJ_per_mol": -36.1, "centre": "Si2", "centre's_charge": 1.89, "centre's_neighbours": [{"atoms": "Si2–N5", "group": "NH₂(Si), which leaves", "length_ang": 2.397, "bond_order": 0.23, "charge": -0.98, "hydrogen_bonds_accepted": 0}, {"atoms": "Si2–O1", "group": "OH", "length_ang": 1.645, "bond_order": 0.76, "charge": -0.9, "hydrogen_bonds_accepted": 0, "angle_from_the_leaving_atom": 85}, {"atoms": "Si2–O3", "group": "OH", "length_ang": 1.663, "bond_order": 0.7, "charge": -0.88, "hydrogen_bonds_accepted": 1, "angle_from_the_leaving_atom": 85}, {"atoms": "Si2–O4", "group": "OH", "length_ang": 1.708, "bond_order": 0.61, "charge": -0.86, "hydrogen_bonds_accepted": 1, "angle_from_the_leaving_atom": 177}, {"atoms": "Si2–O7", "group": "OH", "length_ang": 1.64, "bond_order": 0.74, "charge": -0.91, "hydrogen_bonds_accepted": 0, "angle_from_the_leaving_atom": 79}]}, {"point": "the products' complex", "molecules": "SiH₄O₄ + SiH₆N⁺ + 3 H₂O", "free_energy_at_25_C_kJ_per_mol": {"ωB97M-V": -28.2, "PBE0-D3(BJ)": -29.4, "r²SCAN-D4": -31.4, "LC-ωPBE-D3(BJ)": -23.3, "CCSD(T)": -28.2, "ωB97M-V in C-PCM": -37.1}, "energy_without_thermal_terms_by_ωB97M-V_kJ_per_mol": -105.8, "centre": "Si2", "centre's_charge": 1.95, "centre's_neighbours": [{"atoms": "Si2–N5", "group": "NH₃(Si), which leaves", "length_ang": 4.383, "bond_order": 0, "charge": -0.79, "hydrogen_bonds_accepted": 0}, {"atoms": "Si2–O1", "group": "OH", "length_ang": 1.652, "bond_order": 0.7, "charge": -0.9, "hydrogen_bonds_accepted": 1}, {"atoms": "Si2–O3", "group": "OH", "length_ang": 1.634, "bond_order": 0.76, "charge": -0.92, "hydrogen_bonds_accepted": 0}, {"atoms": "Si2–O4", "group": "OH", "length_ang": 1.626, "bond_order": 0.77, "charge": -0.93, "hydrogen_bonds_accepted": 0}, {"atoms": "Si2–O9", "group": "OH", "length_ang": 1.632, "bond_order": 0.77, "charge": -0.94, "hydrogen_bonds_accepted": 0}]}], "barrier": {"at_25_C_kJ_per_mol": {"ωB97M-V": 42.5, "PBE0-D3(BJ)": 43.1, "r²SCAN-D4": 37.5, "LC-ωPBE-D3(BJ)": 47.5, "CCSD(T)": 48.2, "ωB97M-V in C-PCM": 43.0}, "range_over_the_methods_kJ_per_mol": 10.7, "that_range_as_percent_of_ωB97M-V's_barrier": 25, "by_ωB97M-V_it_runs": "from the separate reactants to saddle 3", "its_parts_by_ωB97M-V_kJ_per_mol": {"energy_in_a_vacuum": -79.3, "the_continuum": 43.1, "zero_point_energy": 17.9, "thermal_enthalpy": -7.1, "minus_T_times_entropy": 67.8}, "the_same_rise_by_the_structures'_B3LYP-D4_kJ_per_mol": 51.9}, "rates": [{"celsius": 25, "barrier_by_ωB97M-V_kJ_per_mol": 42.5, "log10_of_the_rate_per_second_with_1_mol_per_L_of_etchant": {"ωB97M-V": 5.3, "PBE0-D3(BJ)": 5.2, "r²SCAN-D4": 6.2, "LC-ωPBE-D3(BJ)": 4.5, "CCSD(T)": 4.3, "ωB97M-V in C-PCM": 5.3}, "log10_of_the_dilute_rate_constant_from_the_separate_reactants_by_ωB97M-V_L_per_mol_s": 5.3}, {"celsius": 80, "barrier_by_ωB97M-V_kJ_per_mol": 54.5, "log10_of_the_rate_per_second_with_1_mol_per_L_of_etchant": {"ωB97M-V": 4.8, "PBE0-D3(BJ)": 4.7, "r²SCAN-D4": 5.6, "LC-ωPBE-D3(BJ)": 4.1, "CCSD(T)": 4.0, "ωB97M-V in C-PCM": 4.7}}, {"celsius": 160, "barrier_by_ωB97M-V_kJ_per_mol": 71.8, "log10_of_the_rate_per_second_with_1_mol_per_L_of_etchant": {"ωB97M-V": 4.3, "PBE0-D3(BJ)": 4.2, "r²SCAN-D4": 5.0, "LC-ωPBE-D3(BJ)": 3.7, "CCSD(T)": 3.6, "ωB97M-V in C-PCM": 4.2}}], "another_path": {"mechanism": "associative: the centre takes a new group, and the bond breaks afterwards", "points": ["the reactants' complex", "saddle 1", "intermediate 1", {"point": "saddle 4", "what": "Between the two ends of its descents, Si2–N5 breaks and H26 moves from O1 to O10.", "unstable_mode_per_cm": "167i", "that_mode_mostly_changes": ["Si2–N5"], "free_energy_at_25_C_kJ_per_mol": {"ωB97M-V": 45.0, "PBE0-D3(BJ)": 46.4, "r²SCAN-D4": 38.5, "LC-ωPBE-D3(BJ)": 49.2, "CCSD(T)": 50.7, "ωB97M-V in C-PCM": 43.7}, "energy_without_thermal_terms_by_ωB97M-V_kJ_per_mol": -25.6, "centre": "Si2", "centre's_charge": 1.9, "centre's_neighbours": [{"atoms": "Si2–N5", "group": "NH₂(Si), which leaves", "length_ang": 2.439, "bond_order": 0.21, "charge": -0.98, "hydrogen_bonds_accepted": 0}, {"atoms": "Si2–O1", "group": "OH", "length_ang": 1.708, "bond_order": 0.61, "charge": -0.85, "hydrogen_bonds_accepted": 1, "angle_from_the_leaving_atom": 179}, {"atoms": "Si2–O3", "group": "OH", "length_ang": 1.646, "bond_order": 0.75, "charge": -0.91, "hydrogen_bonds_accepted": 0, "angle_from_the_leaving_atom": 84}, {"atoms": "Si2–O4", "group": "OH", "length_ang": 1.654, "bond_order": 0.72, "charge": -0.91, "hydrogen_bonds_accepted": 0, "angle_from_the_leaving_atom": 78}, {"atoms": "Si2–O9", "group": "OH", "length_ang": 1.64, "bond_order": 0.74, "charge": -0.89, "hydrogen_bonds_accepted": 1, "angle_from_the_leaving_atom": 85}], "other_changing_bonds": [{"atoms": "O1–H26", "length_ang": 1.468, "bond_order": 0.21}, {"atoms": "O10–H26", "length_ang": 1.047, "bond_order": 0.61}], "other_imaginary_modes_counted_as_real_per_cm": ["26i"]}, "the products' complex"], "barrier_at_25_C_kJ_per_mol": {"ωB97M-V": 45.0, "PBE0-D3(BJ)": 46.4, "r²SCAN-D4": 38.5, "LC-ωPBE-D3(BJ)": 49.2, "CCSD(T)": 50.7, "ωB97M-V in C-PCM": 43.7}}, "net_reaction": {"about": "That bond's reaction with the neutral reagent, between separate molecules in the continuum with no explicit water, each at 1 mol/L but for water, which is pure. Against eight measured equilibria, ωB97M-V's net reactions are 28 kJ/mol (109%) too favourable for the four in which HF replaces a borate's OH, and 6 (47%) off on average for the rest.", "smiles": "O + O[Si](O)(O)N[SiH3] >> N[SiH3] + O[Si](O)(O)O", "free_energy_at_25_C_kJ_per_mol": {"ωB97M-V": -37.4, "PBE0-D3(BJ)": -35.2, "r²SCAN-D4": -40.4, "LC-ωPBE-D3(BJ)": -33.6, "CCSD(T)": -36.3, "ωB97M-V in C-PCM": -41.5}, "energy_without_thermal_terms_by_ωB97M-V_kJ_per_mol": -22.4}, "starts_in_the_search": 10390, "series": ["Si–NHSiH₃, with NH₂ or OH on the centre, in which what changes is the number of OH groups on the centre", "Si–NHSiH₃, with OH or F on the centre, in which what changes is the number of F groups on the centre", "Si(OH)–NHSiH₃, with OH or NHSiH₃ on the centre, in which what changes is the number of NHSiH₃ groups on the centre", "Si(OH)₃ bound to N, in which what changes is the group that leaves", "Si(OH)₃ bound to SiH₃ through a bridge, in which what changes is the bridge", "Si(OH)₃–NHSiH₃ with each etchant"], "structures_ang": {"the separate cluster": ["O 0.000 -0.064 -2.437", "Si -0.489 0.270 -0.905", "O 0.130 1.678 -0.326", "O -2.114 0.338 -1.137", "N 0.019 -0.865 0.258", "Si 0.918 -0.615 1.723", "H 0.947 -0.204 -2.588", "H -0.049 2.507 -0.793", "H -2.675 0.465 -0.358", "H -0.240 -1.836 0.075", "H 2.266 -0.049 1.460", "H 1.068 -1.937 2.377", "H 0.219 0.311 2.650"], "the reactants' complex": ["O -0.927 -1.567 0.646", "Si -0.917 -1.261 -0.934", "O -1.555 -2.472 -1.798", "O -1.600 0.093 -1.465", "N 0.868 -1.155 -1.362", "Si 1.987 -2.471 -0.734", "O -1.668 2.244 2.217", "O 1.582 1.219 -0.074", "O -0.862 2.406 -0.395", "O 0.242 0.191 2.181", "H -0.499 -0.912 1.291", "H -1.427 -3.396 -1.535", "H -1.360 0.986 -1.084", "H 0.965 -1.072 -2.385", "H 2.231 -2.138 0.680", "H 3.207 -2.396 -1.558", "H 1.264 -3.745 -0.903", "H -1.211 2.464 0.529", "H -1.547 3.005 2.808", "H -2.587 1.960 2.355", "H 2.404 1.703 -0.241", "H 1.224 -0.232 -0.985", "H 0.841 1.842 -0.261", "H -1.126 3.224 -0.842", "H 0.890 0.569 1.548", "H -0.420 0.908 2.302"], "saddle 1": ["O -1.200 -0.086 -1.287", "Si 0.396 -0.326 -1.112", "O 1.425 0.320 -2.211", "O 0.975 -0.811 0.327", "N 0.443 -2.030 -1.893", "Si 1.911 -3.080 -1.564", "O -1.973 1.264 2.747", "O -2.230 1.989 0.092", "O 0.494 1.856 -0.246", "O 0.745 0.964 2.340", "H -1.661 0.658 -0.823", "H 1.652 1.252 -2.074", "H 0.941 -0.224 1.124", "H -0.400 -2.541 -1.592", "H 1.941 -4.080 -2.649", "H 1.689 -3.702 -0.248", "H 3.089 -2.197 -1.597", "H -2.444 0.450 2.989", "H 0.320 -1.924 -2.910", "H 0.769 1.807 0.696", "H -2.279 1.777 1.054", "H -3.038 2.475 -0.133", "H -0.194 1.055 2.630", "H -0.416 2.220 -0.204", "H -2.250 1.918 3.409", "H 1.294 0.995 3.137"], "intermediate 1": ["O -0.611 -0.810 -0.402", "Si 0.997 -0.566 -0.147", "O 1.821 0.549 -1.053", "O 1.808 -1.522 0.935", "N 1.355 -1.882 -1.528", "Si 0.364 -1.768 -3.045", "O -0.895 -0.087 3.086", "O -0.737 2.845 0.471", "O 0.707 0.734 1.206", "O -2.466 0.706 0.974", "H -1.289 -0.287 0.088", "H 1.965 1.429 -0.678", "H 1.976 -1.162 1.817", "H 2.357 -1.846 -1.752", "H 1.175 -2.375 -4.123", "H 0.101 -0.348 -3.330", "H -0.870 -2.542 -2.821", "H -0.941 0.474 3.876", "H 1.218 -2.812 -1.111", "H 0.178 0.415 2.012", "H -0.664 3.640 1.023", "H -0.626 3.155 -0.443", "H -2.096 1.594 0.781", "H 0.248 1.575 0.914", "H -1.675 0.160 2.539", "H -3.398 0.732 0.711"], "saddle 2": ["O 0.908 -0.404 -0.400", "Si -0.492 0.289 -0.997", "O -0.799 0.319 -2.626", "O -1.699 0.703 0.070", "N -1.245 -1.526 -0.982", "Si -0.209 -2.866 -1.625", "O 0.781 -1.277 2.234", "O 0.290 1.921 -0.980", "O 0.484 1.305 3.038", "O 1.266 2.765 1.063", "H 1.698 0.156 -0.372", "H -0.448 1.070 -3.128", "H -1.693 1.620 0.380", "H -2.138 -1.489 -1.490", "H -1.126 -3.922 -2.107", "H 0.606 -2.342 -2.735", "H 0.611 -3.359 -0.504", "H 0.802 2.355 0.062", "H 0.826 -1.094 1.269", "H -0.002 -1.837 2.348", "H -0.193 2.649 -1.403", "H 2.235 2.710 1.018", "H -0.451 1.473 3.234", "H 0.536 0.343 2.796", "H 0.964 2.179 1.849", "H -1.513 -1.741 -0.013"], "intermediate 2": ["O 0.556 -0.813 -2.309", "Si 0.424 -0.144 -0.784", "O 1.814 0.428 -0.030", "O 0.518 -1.688 0.064", "N 0.246 1.592 -1.801", "Si -0.965 1.593 -3.143", "O -1.033 0.263 -0.110", "O 1.667 0.418 2.746", "O 0.163 -1.656 2.532", "O -2.324 -0.918 2.176", "H 0.557 -1.780 -2.344", "H 2.182 1.280 -0.306", "H 1.307 -2.215 -0.133", "H 0.032 2.332 -1.122", "H -2.044 0.640 -2.833", "H -1.509 2.967 -3.239", "H -0.247 1.237 -4.381", "H -1.430 -0.305 0.577", "H -2.979 -1.635 2.150", "H 1.160 1.847 -2.196", "H 2.533 0.262 3.153", "H 1.834 0.476 1.774", "H -0.803 -1.377 2.581", "H 0.332 -1.745 1.488", "H 0.737 -0.845 2.778", "H -2.729 -0.216 2.710"], "saddle 3": ["O -0.137 -1.644 -2.411", "Si 0.063 -0.792 -1.019", "O 1.543 -0.074 -0.773", "O 0.315 -2.131 0.011", "N -0.395 1.118 -2.393", "Si -0.792 2.562 -1.442", "O -1.229 -0.145 -0.246", "O 2.158 0.403 1.910", "O 0.618 -1.553 2.474", "O -1.829 -0.641 2.474", "H -0.207 -1.176 -3.253", "H 1.820 0.657 -1.343", "H 0.952 -2.792 -0.301", "H 0.369 1.275 -3.059", "H 0.090 2.621 -0.258", "H -0.566 3.783 -2.257", "H -2.215 2.497 -1.054", "H -1.449 -0.441 0.663", "H -2.518 -1.276 2.731", "H -1.199 0.829 -2.960", "H 2.064 0.315 0.931", "H 3.098 0.251 2.097", "H -0.302 -1.179 2.655", "H 0.535 -1.897 1.504", "H 1.265 -0.752 2.383", "H -2.052 0.184 2.936"], "the products' complex": ["O 0.214 -2.028 1.006", "Si -1.027 -1.134 1.631", "O -1.320 -1.753 3.114", "O -0.494 0.400 1.721", "N 1.608 1.302 -0.885", "Si 2.657 1.227 0.619", "O 0.699 -1.245 -1.642", "O -1.101 1.972 -0.386", "O -2.378 -1.261 0.725", "O -1.870 -0.255 -1.765", "H 0.144 -2.994 1.052", "H -2.050 -1.396 3.641", "H -0.789 1.047 1.032", "H 1.411 0.348 -1.278", "H 4.034 1.455 0.138", "H 2.482 -0.117 1.188", "H 2.189 2.308 1.504", "H 1.145 -1.884 -2.218", "H 0.663 1.714 -0.707", "H 2.036 1.858 -1.637", "H -1.537 1.331 -0.996", "H -1.628 2.785 -0.400", "H -2.410 -0.416 -2.554", "H -2.323 -0.934 -0.208", "H 0.632 -1.669 -0.756", "H -0.986 -0.659 -1.939"], "saddle 4": ["O 1.632 1.797 -0.050", "Si 0.304 0.971 -0.737", "O -0.516 2.302 -1.253", "O 1.067 0.059 -1.887", "N -1.562 -0.237 -1.739", "Si -1.270 -1.973 -1.905", "O 1.422 -0.629 2.657", "O -2.427 -1.171 1.010", "O -0.167 0.238 0.653", "O 3.022 1.135 1.934", "H 2.075 2.449 -0.614", "H -1.331 2.190 -1.761", "H 2.035 0.106 -1.864", "H -1.694 0.200 -2.656", "H -0.436 -2.462 -0.787", "H -0.575 -2.187 -3.193", "H -2.548 -2.729 -1.915", "H 0.989 -0.469 3.511", "H 2.409 0.384 2.364", "H -2.402 -0.030 -1.191", "H -2.245 -1.965 1.537", "H -3.083 -0.676 1.527", "H -1.020 -0.262 0.731", "H 0.758 -0.375 1.962", "H 3.088 1.876 2.562", "H 2.475 1.459 1.103"]}, "run_times": ["search by a learned potential (OrbMol-v2) plus a model of solvation (26 atoms): 789 s on 32 vCPUs (AMD EPYC).", "convergence of saddles, with the descents to their ends, by B3LYP-D4 in C-PCM water, in PySCF, 4 runs (26 atoms): 425 to 687 s each on 8 vCPUs (AMD EPYC).", "relaxation of the lowest candidates by B3LYP-D4 in C-PCM water, in PySCF, 4 runs (26 atoms): 347 to 458 s each on 8 vCPUs (AMD EPYC).", "vibrations by B3LYP-D4 in C-PCM water, in PySCF, 8 runs (26 atoms): 606 to 870 s each on 16 vCPUs (AMD EPYC, Intel Xeon).", "search by a learned potential (OrbMol-v2) plus a model of solvation, 2 runs (13 atoms): 157 to 310 s each on 16 vCPUs (AMD EPYC).", "relaxation of the lowest candidates by B3LYP-D4 in C-PCM water, in PySCF, 5 runs (3 to 13 atoms): 17 to 172 s each on 4 vCPUs (AMD EPYC).", "vibrations by B3LYP-D4 in C-PCM water, in PySCF, 5 runs (3 to 13 atoms): 7 to 272 s each on 4 vCPUs (AMD EPYC, Intel Xeon).", "search by a learned potential (OrbMol-v2) plus a model of solvation, 3 runs (3 to 9 atoms): 10 to 208 s each on 4 vCPUs (AMD EPYC).", "def2-TZVPD single points in PySCF, in four functionals in SMD water, and in ωB97M-V also in C-PCM and a vacuum, 13 runs (3 to 26 atoms): 18 to 784 s each on 4 vCPUs (AMD EPYC, Intel Xeon)."]}